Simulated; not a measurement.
{"formula": "HoNiBi", "space_group": "F-43m", "property": "effective masses", "method": {"name": "r²SCAN without spin–orbit coupling or phonons, as the bare bands' conductivity masses, averaged over each edge's carriers at 300 K", "program": "Our DFT code and BoltzTraP2 26.3.1", "known_error": "We have no test on the edges of a gap that may lie between d levels, whose masses depend strongly on the functional."}, "notes": ["The distance to the next band is the least at one k-point, among the states within 0.1 eV of the edge.", "Spin–orbit coupling on its heavy atoms can change the masses markedly.", "Real 4f levels, which are left out, can lie within the gap, and then take the place of a band edge.", "Spin–orbit coupling splits a degenerate valence top, and in our tests on nine cubic crystals made the holes' density-of-states mass 1.8 times lighter.", "The remaining notes are on the crystal's structure and ground state.", "Ho is calculated as trivalent, with its 4f electrons held in the core, so their moment and levels are left out. Its PAW file is pslibrary's, regenerated with an added f projector that was set by agreement with VASP.", "The ground state's band edges weren't searched for again with spin–orbit coupling, so its gap with that may be too wide. The ground state's two gaps alone don't show whether spin–orbit coupling has inverted the bands.", "Without spin–orbit coupling, the gap in r²SCAN of a compound of Pb, Bi or Po can be far wider than the real one, as it is in PbTe and Bi₂Te₃.", "The ground state's values with spin–orbit coupling are our DFT code's without it, plus the changes that VASP finds in r²SCAN, since our DFT code can't add it with our PAW files that hold 4f electrons in the core."], "caution": "Some of these results are doubtful; see the notes after them.", "structure": {"cell": {"a": 6.407}, "sites": [["Ho", "4a", 0, 0, 0], ["Ni", "4c", 0.25, 0.25, 0.25], ["Bi", "4b", 0.5, 0.5, 0.5]], "relaxed_in": "r²SCAN", "starting_structure": "a calculated one from the Materials Project"}, "values": {"electron_mass_mₑ": 0.59, "electron_density_of_states_mass_mₑ": 2.7, "effective_density_of_conduction_states_at_300_K_per_cm3": 1.1e+20, "conduction_bottom_at": "X", "distance_to_the_next_conduction_band_eV": 1.84, "hole_mass_mₑ": 0.27, "hole_density_of_states_mass_mₑ": 0.82, "effective_density_of_valence_states_at_300_K_per_cm3": 1.9e+19, "valence_top_at": "Γ", "distance_to_the_next_valence_band_eV": 0.0}, "ground_state": {"method": "r²SCAN", "program": "our DFT code", "energy_above_hull_meV_per_atom": 0, "magnetic_order_without_4f_moments": "none"}, "notes_on_the_results": {"notes": ["Three bands meet at the valence top.", "Spin–orbit coupling, which is left out, may take much of so narrow a gap or invert it, which would make these masses false."]}, "run_times": {"this_property": ["Our DFT code, r²SCAN single point with band energies, 7 runs (3 atoms, 7×7×7 k-mesh): from 5 s (bands at 1 k-point) to 14 s (bands at 320 k-points) on 4 vCPUs (AMD EPYC), summing to 57 s.", "BoltzTraP2, band interpolation and Boltzmann transport (3 atoms, 4 bands, 554 irreducible k-points): 28 s on 4 vCPUs (Intel Xeon).", "Together these used 5.7 vCPU-minutes."]}}